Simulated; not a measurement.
{"formula": "BaCu3O4", "space_group": "Cmmm", "property": "surface energy and band edges", "of": {"face": "(0 0 1)", "termination": "half a plane of Ba, with Cu3O4 at 1.98 Å beneath it as cut"}, "method": {"name": "r²SCAN on a slab, with HSE06 for the band edges that are marked so", "program": "dft", "known_error": "Magnets with a gap are untested, and on ten faces of other crystals ionisation energies were on average 0.8 eV too low in r²SCAN and 0.4 eV off in HSE06, and up to 1.7 and 1.1 too low."}, "notes": ["The slab was started in the crystal's magnetic order, and no other was tried at the face.", "The moments are sizes, for each element's outermost atoms, however deep those lie. Each is within a sphere whose radius is about 0.4 of its atom's shortest bond, so a change in that bond at the face changes the value by that alone.", "The cut leaves half of one plane on each side, and a face that ends in a whole plane can have very different values.", "The cut breaks 13.2 Ba–O (2.81 Å) bonds per nm², for the two new faces together.", "The slab's atoms weren't shaken in DFT, so any distortion that orders the orbitals at the face may have been missed. In our tests with a U on six faces whose ions have a choice of orbitals, shaking lowered two surface energies, by 12 and 23%.", "The slab is bare and stoichiometric. A learned potential (PET-OMat) chose its cut and starting positions, from which r²SCAN relaxed it, with its middle held. A reconstruction may have been missed.", "The remaining notes are on the crystal's structure and ground state.", "r²SCAN can choose the wrong magnetic order, or give one to a crystal that really has none."], "caution": "The crystal's structure or ground state is in some doubt; see the notes after the results.", "values": {"surface_energy_J_per_m2": 0.59, "ionisation_energy_eV": 2.05, "electron_affinity_eV": 1.46, "ionisation_energy_hse06_eV": 2.79, "electron_affinity_hse06_eV": 0.1, "gap_at_face_eV": 0.58, "tensile_surface_stress_averaged_over_directions_N_per_m": 0.1, "outer_atoms_move_out_from_slab_middle_A": {"Ba": -0.23}, "moment_within_spheres_of_topmost_atoms_μB": {"Cu": 0.54}, "their_moment_within_spheres_in_the_crystal_μB": {"Cu": 0.54}}, "structure": {"cell": {"a": 5.508, "b": 10.973, "c": 3.955}, "sites": [["Ba", "2a", 0, 0, 0], ["Cu", "2c", 0.5, 0, 0.5], ["Cu", "4j", 0, 0.2472, 0.5], ["O", "8q", 0.2425, 0.3721, 0.5]], "relaxed_in": "r²SCAN", "starting_structure": "a calculated one from the Materials Project", "slab": {"atoms": 96, "thickness_A": 23.7, "surface_cell": {"a": 6.14, "b": 9.92, "gamma": 83.1}}}, "ground_state": {"method": "r²SCAN", "program": "dft", "energy_above_hull_meV_per_atom": 11, "magnetic_order": "antiferromagnetic"}, "notes_on_the_results": {"notes": ["The remaining notes are on the crystal's structure and ground state.", "Learned potentials relaxed some other structures of this formula and put them higher, and DFT didn't calculate them, so one may still be lower.", "Without a U, the gap in r²SCAN of a compound with moments on an open d shell can be several times too narrow."]}, "run_times": {"this_property": ["The learned potential PET-OMat, first guess at the structure, which DFT may not use (16 atoms): 13 s on 4 vCPUs (AMD EPYC).", "The learned potential PET-OMat, screening and relaxations of candidate slabs, 4 runs: from 59 s (at most 96 atoms, 1 face) to 9.0 min (at most 96 atoms, 13 faces) on 16 vCPUs, summing to 15 min.", "r²SCAN relaxation in a fixed cell, 7 runs (spin-polarised, cell with vacuum): from 9.4 min (64 atoms, 8 k-points, 5 steps) to 3.1 h (96 atoms, 21 k-points, 5 steps) on 16 vCPUs, summing to 6.3 h.", "r²SCAN single point, 13 runs (spin-polarised): from 19 s (16 atoms, 165 k-points) to 93 min (64 atoms, 40 k-points, cell with vacuum) on 16 vCPUs, summing to 3.2 h.", "r²SCAN single point, 2 runs (96 atoms, 40 k-points, spin-polarised, cell with vacuum): 41 to 52 min each on 32 vCPUs.", "r²SCAN single point with band energies, 2 runs (96 atoms, 15 k-points, bands at 17 k-points, spin-polarised, cell with vacuum): 15 to 58 min each on 16 vCPUs (AMD EPYC).", "r²SCAN single point with band energies, 2 runs (16 atoms, bands at 1 k-point, spin-polarised): 14 s (45 k-points) and 23 s (108 k-points) on 4 vCPUs (AMD EPYC).", "HSE06 single point with band energies (16 atoms, 45 k-points, bands at 9 k-points, spin-polarised): 6.8 min on 16 vCPUs (AMD EPYC).", "HSE06 single point, 2 runs (64 atoms, 6 k-points, spin-polarised, cell with vacuum): 94 min to 1.8 h each on 32 vCPUs (Intel Xeon).", "HSE06 single point, unfinished (64 atoms, 8 k-points, spin-polarised, cell with vacuum): 5.0 h on 32 vCPUs (AMD EPYC).", "Together these used 497 vCPU-hours.", "These runs were for 4 cuts of its faces together."]}}